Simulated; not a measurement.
{"material": "Co/Cu", "family": "boundaries between two metals", "design": {"metal": "Cu", "partner": "Co"}, "subject": "The boundary between the closest-packed planes of two metals", "method": "The DFT code: r²SCAN with PAW at 420 eV and Gaussian smearing of 0.2 eV, extrapolated to none, with Fe, Co and Ni ferromagnetic. A periodic stack has five closest-packed layers of each metal, in the smallest cell of any rotation that matches within 3%, or else 5%. The learned potential PET-OMat picks the best of 16 translations and sets the stack's period, and DFT then relaxes the atoms. Co is fcc. The clean faces are slabs of eight layers.", "check_against_measurements": {"summary": "Seven pairs were compared with values from hot multilayers and particles: Ag/Ni (0.76 J/m² for epitaxial layers, Josell 1993, or 0.44, Lewis 2000, while ours is turned by 30°), Ag/Co and Ag/Fe (An 2002 and 2003), Al/Pb (Shi 2002), Cu/Co (Watanabe 2008), Cu/Fe (0.52 to 3.3, Monzen 2002 and others) and Cu/Mo (only the geometric mean of an estimate of 0.5 to 2.0, Yeom 2024). The change between two pairs was 0.19 J/m² off, against 0.51 for predicting no change, but for the two pairs that were measured lowest, ours were 4.0 and 2.1 times the values for the same planes. No pair with Au or an hcp metal was checked, and nor was the work of separation.", "properties": {"energy of the boundary between the two metals": {"bar": "missed, with an error of 0.58 in the logarithm of the ratio between two pairs, against a bar of 0.45 and 1.07 for predicting no change, though it met an easier bar of 0.30 J/m² in their difference", "least_change_taken_as_resolved": "0.3 J/m²"}}}, "limits": "The boundary is abrupt, clean and at 0 K, and whether the two metals would mix or react there isn't tested. Its rotation is the one that gives a small cell, which needn't be the lowest in energy, and a real film may choose another. The result is the mean of the stack's two boundaries.", "values": [{"property": "energy of the boundary between the two metals", "value": 0.438, "unit": "J/m²"}, {"property": "work of separation", "value": 3.534, "unit": "J/m²"}], "report": "Co is fcc, with neighbours 2.485 Å apart in its (111) plane, whose clean face costs 2.41 J/m². In the joint it has 1.95 µB an atom.\nCu is fcc, with neighbours 2.529 Å apart in its (111) plane, whose clean face costs 1.57 J/m².\nThe joint's cell sets 1 Co against 1 Cu in each of five layers. To fit, their closest-packed rows are turned 0° apart, and they share a mismatch of 1.8%. The learned potential PET-OMat found and first relaxed its structure, and r²SCAN in the DFT code relaxed its atoms further if its forces asked for that. The stack's period is the potential's, and DFT's stress corrects the energy for it.\nAt 0 K the boundary costs 0.44 J/m² over the equally strained crystals. Parting it into the two unstrained, clean faces takes 3.53 J/m².", "cells": [{"cell": "periodic stack of the two metals", "dft_version": "0.2.0", "k_mesh": [25, 25, 3], "energy_eV": -58813.61057381463, "stress_GPa": [[1.4069, -0.0463, 0.0769], [-0.0463, 1.4179, 0.0034], [0.0769, 0.0034, -0.0431]], "total_site_moment_bohr_magnetons": 9.73, "start_made_by": "relaxation in the learned potential PET-OMat", "start_angstrom": {"symbols": ["Co", "Co", "Co", "Co", "Co", "Cu", "Cu", "Cu", "Cu", "Cu"], "cell": [[2.506906, 0.0, 0.0], [1.253453, 2.171044, 0.0], [0.026326, 1.449672, 20.528505]], "positions": [[0.064889, -0.104259, 0.047996], [-1.188657, -0.827642, 2.005451], [-2.440874, -1.552304, 4.01904], [0.068288, -0.102841, 6.03312], [-1.185131, -0.826895, 7.989868], [2.578551, 2.789454, 10.086496], [1.330584, 2.066551, 12.186569], [0.081845, 1.343081, 14.283245], [2.590989, 2.790744, 16.380032], [1.340884, 2.067929, 18.4794]]}, "relaxed_by_dft_angstrom": {"symbols": ["Co", "Co", "Co", "Co", "Co", "Cu", "Cu", "Cu", "Cu", "Cu"], "cell": [[2.506906, 0.0, 0.0], [1.253453, 2.171044, 0.0], [0.026326, 1.449672, 20.528505]], "positions": [[0.063563, -0.10493, 0.004866], [-1.188036, -0.828394, 1.99302], [-2.440041, -1.551976, 4.018995], [0.068313, -0.104514, 6.044971], [-1.183287, -0.827978, 8.033125], [2.579804, 2.790666, 10.124994], [1.329743, 2.067292, 12.203838], [0.080028, 1.343904, 14.283248], [2.590671, 2.79156, 16.362658], [1.340611, 2.068186, 18.441501]]}}], "run_times": ["r²SCAN equation of state in the DFT code, 2 runs (1 atoms): 16 to 20 s each on 16 vCPUs (Intel Xeon).", "search for the joint's structure with the learned potential PET-OMat (10 atoms): 22 s on 16 vCPUs (AMD EPYC).", "r²SCAN relaxation, 3 runs (8 to 10 atoms): 19 to 219 s each on 16 vCPUs (AMD EPYC, Intel Xeon).", "r²SCAN energy of the strained crystal, 4 runs (1 atoms): 12 to 69 s each on 16 vCPUs (AMD EPYC, Intel Xeon)."]}